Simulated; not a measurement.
{"formula": "ScRuH3", "space_group": "Cmc2_1", "property": "effective masses", "method": {"name": "r²SCAN without spin–orbit coupling or phonons, as the bare bands' conductivity masses, averaged over each edge's carriers at 300 K", "program": "The DFT code and BoltzTraP2 26.3.1", "known_error": "We have no test on the edges of a gap that may lie between d levels, whose masses depend strongly on the functional."}, "notes": ["A carrier's mass is the harmonic mean over directions.", "The distance to the next band is the least at one k-point, among the states within 0.1 eV of the edge.", "Coordinates of k are in the reciprocal axes of the conventional cell."], "caution": "Some of these results are doubtful; see the notes after them.", "structure": {"cell": {"a": 3.295, "b": 11.264, "c": 4.675}, "sites": [["Sc", "4a", 0, 0.1343, 0], ["Ru", "4a", 0, 0.4172, 0.0034], ["H", "4a", 0, 0.0496, 0.5834], ["H", "4a", 0, 0.3091, 0.2485], ["H", "4a", 0, 0.3094, 0.7542]], "relaxed_in": "r²SCAN", "starting_structure": "a calculated one from the Alexandria database"}, "values": {"electron_mass_mₑ": 0.65, "electron_masses_by_direction_mₑ": {"along a": 0.23, "along c": 4.6, "along b": 14}, "electron_density_of_states_mass_mₑ": 5.3, "effective_density_of_conduction_states_at_300_K_per_cm3": 3.1e+20, "conduction_bottom_at": "near k = (0.49, 0.17, 0.34)", "distance_to_the_next_conduction_band_eV": 0.0, "hole_mass_mₑ": 2.8, "hole_masses_by_direction_mₑ": {"along c": 2.0, "along a": 3.1, "along b": 3.8}, "hole_density_of_states_mass_mₑ": 5.5, "effective_density_of_valence_states_at_300_K_per_cm3": 3.2e+20, "valence_top_at": "near k = (0.11, 1, 0)", "distance_to_the_next_valence_band_eV": 0.45}, "ground_state": {"method": "r²SCAN", "program": "dft", "energy_above_hull_meV_per_atom": 0, "magnetic_order": "none"}, "notes_on_the_results": {"notes": ["The gap of these bands, 0.71 eV, is well under HSE06's with spin–orbit coupling, 1.53, but HSE06 can overstate the gaps of such compounds, so either may be the nearer.", "The remaining notes are on the crystal's structure and ground state.", "At its size, the gap in r²SCAN is typically 20 to 40% too narrow, by our tests, and can be under half the real one."]}, "run_times": {"this_property": ["r²SCAN single point with band energies, 2 runs (10 atoms, 320 k-points): 10 s (bands at 2 k-points) and 21 s (bands at 122 k-points) on 4 vCPUs (Intel Xeon).", "r²SCAN single point with band energies, 4 runs (10 atoms, 320 k-points): from 6 s (bands at 250 k-points) to 12 s (bands at 320 k-points) on 16 vCPUs (Intel Xeon), summing to 37 s.", "BoltzTraP2, band interpolation and Boltzmann transport (10 atoms, 4 bands, 612 irreducible k-points): 9 s on 4 vCPUs (AMD EPYC).", "Together these used 13 vCPU-minutes."]}}